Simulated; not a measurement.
{"formula": "Gd", "space_group": "R-3m", "property": "electric field gradients and quadrupole couplings", "method": {"name": "r²SCAN", "program": "dft", "known_error": "In our tests on 74 crystals, none a known magnet or with a U, 83 quadrupole couplings lay typically 10% from the measured ones, but small ones can be far off, and in four salts with nearly degenerate d orbitals Fe's Mössbauer splittings were mostly 1.6 to 3 times too large."}, "notes": ["The gradients are for atoms at rest. Vzz is the tensor's principal value of largest size. A coupling is the size of eQVzz/h, for the isotope's tabulated quadrupole moment Q (Stone, IAEA, INDC(NDS)-0833, 2021). A site's number counts its element's sites in the structure's order.", "Spin–orbit coupling is left out, which can move the gradients at and beside Gd. In our tests it moved some heavy elements' by next to nothing, and Bi's in Bi₂Se₃ by over half.", "The gradient at Gd1 and Gd2 is less sure than the known error says: in our tests on three metals, Gd's was 0.4 to 1.6 times the measured one.", "The gradients are those of the magnetic state, whose order, uneven filling of the orbitals or slight distortion can give a site a gradient or an asymmetry that the structure's symmetry forbids. Where it makes a site's atoms differ, the largest is given. An NQR line leaves out the hyperfine field of that order, which would split it.", "The remaining notes are on the crystal's structure and ground state.", "A real form can lie above another if it is made at high pressure or temperature. DFT can also misrank two forms, as r²SCAN puts rutile above anatase, and hcp Co above bcc.", "r²SCAN can choose the wrong magnetic order in a metal."], "caution": "The crystal's structure or ground state is in some doubt; see the notes after the results.", "structure": {"cell": {"a": 3.665, "c": 26.536}, "sites": [["Gd", "3a", 0, 0, 0], ["Gd", "6c", 0, 0, 0.2231]], "relaxed_in": "r²SCAN", "starting_structure": "a calculated one from the Materials Project"}, "values": {"sites": {"Gd1": {"Vzz_1e21_V_per_m2": 6.64, "asymmetry": 0.0, "Vzz_axis": "along c", "isotope": "155Gd", "quadrupole_coupling_size_MHz": 204, "highest_NQR_line_MHz": 102}, "Gd2": {"Vzz_1e21_V_per_m2": 1.99, "asymmetry": 0.0, "Vzz_axis": "along c", "isotope": "155Gd", "quadrupole_coupling_size_MHz": 61.1, "highest_NQR_line_MHz": 30.5}}}, "ground_state": {"method": "r²SCAN", "program": "dft", "energy_above_hull_meV_per_atom": 21, "magnetic_order": "antiferromagnetic"}, "notes_on_the_results": {"notes": ["The remaining notes are on the crystal's structure and ground state.", "Another structure of this formula, a measured one (COD 9010991) in space group P6_3/mmc, lies 21 meV per atom below the crystal.", "A non-collinear magnetic order, of which none was calculated, is likely to be lower."]}, "run_times": {"this_property": ["r²SCAN single point with electric field gradients, 2 runs (6 atoms, spin-polarised): 43 s (1,323 k-points) and 1.8 min (1,936 k-points) on 16 vCPUs (AMD EPYC)."]}}